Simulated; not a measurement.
{"formula": "Y2MnC2", "space_group": "Pnma", "property": "magnetic moments under pressure", "method": {"name": "r²SCAN, from cells of slightly less and more volume with the shape and atoms relaxed, at 0 K", "program": "dft", "known_error": "In our tests of r²SCAN on three strongly magnetic metals, the net moment's fall with pressure was within 12% of the measured one in two of them, but three times too small in YFe₂, and in 29 crystals whose d ln m/d ln V was 1 or more, another meta-GGA found no magnetic order in half, and typically differed by a factor of two in the rest."}, "notes": ["The remaining notes are on the crystal's structure and ground state.", "r²SCAN can give a metal moments that are too large, or that the real one lacks, and can choose the wrong order."], "values": {"log_moment_slope_with_log_volume": 4.52, "hydrostatic_bulk_modulus_GPa": 111}, "structure": {"cell": {"a": 6.333, "b": 5.039, "c": 9.783}, "sites": [["Y", "4c", 0.0299, 0.25, 0.217], ["Y", "4c", 0.1844, 0.25, 0.5559], ["Mn", "4c", 0.2293, 0.25, 0.8561], ["C", "4c", 0.3044, 0.25, 0.033], ["C", "4c", 0.4638, 0.25, 0.7399]], "relaxed_in": "r²SCAN", "starting_structure": "a guess, made by putting other elements into another crystal's structure, and relaxing or resizing it with learned potentials"}, "ground_state": {"method": "r²SCAN", "program": "dft", "energy_above_hull_meV_per_atom": 24, "magnetic_order": "antiferromagnetic"}, "notes_on_the_results": {"notes": ["With 2% less and more volume (steps of 0.02 in ln V), and the shape and atoms relaxed, in the same magnetic order, the pressure changes by +2.33 and −2.12 GPa, which is a bulk modulus of 111 GPa. Each 1% of volume changes a by 0.40%, b by 0.26% and c by 0.34%.", "The integral of the spin density's size, which is 0.38 μB per atom, changes by −9.34% when squeezed and by +8.76% when stretched, so d ln m/d ln V is 4.52."]}, "run_times": {"this_property": ["r²SCAN relaxation in a fixed cell, 6 runs (20 atoms, 288 k-points, spin-polarised): from 76 s to 3.0 min (both of those: 3 steps) on 16 vCPUs, summing to 14 min."]}}